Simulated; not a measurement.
{"formula": "CrBr3", "space_group": "R-3", "property": "optical phonons", "units": {"highest phonon at Γ without LO–TO splitting": "cm⁻¹", "highest phonon at Γ with LO–TO splitting": "cm⁻¹", "TO phonon at Γ": "cm⁻¹", "LO phonon at Γ": "cm⁻¹"}, "notes": ["The starting structure is a measured one from the Crystallography Open Database, with 8 atoms in the primitive cell.", "It is sometimes given in P3, a subgroup of this structure's R-3.", "The ground states with a U are in r²SCAN+U+rVV10 (U = 1 eV on Cr) and PBE+U (U = 2.8 eV on Cr).", "Each ground state has the lowest of a few collinear magnetic orders, which needn't be the real crystal's.", "A method without structure_from relaxed the crystal itself. Its time sums all of its runs on this crystal, with any search of magnetic orders. A method with structure_from starts from that ground state, whose runs its time leaves out, and so does one with relaxed_again_from, which then relaxes the crystal by its own method. Runs on elements and free atoms, which many crystals share, are mostly left out too. Machines differ, so like runs' times can differ severalfold. K-points are counted before symmetry."], "caution": "Some of these results are doubtful; see the notes after them.", "calculated": {"learned potentials": [{"method": "PET-OMat, harmonic, on a structure that the potential relaxed and DFT didn't", "program": "the learned potential PET-OMat", "relaxed_again_from": "r²SCAN+U+rVV10", "calculation": "harmonic phonons in a learned potential", "notes": ["PET-OMat learned no dispersion forces, so the low modes that move whole layers, chains or molecules are unsure."], "caution": "Some of these results are doubtful; see the notes after them.", "values": {"highest phonon at Γ without LO–TO splitting": 285}, "vCPU_hours": 0.037, "longest_run": "phonopy, phonon spectrum and thermal properties from given force constants (8 atoms): 2 s on 4 vCPUs (Intel Xeon)", "notes_on_the_results": {"notes": ["The mode of 4 cm⁻¹ at q = (0, 0, 3/2) is within the calculation's noise of zero, and so might be imaginary."]}}], "the local density approximation": [{"method": "LDA", "program": "our DFT code", "structure_from": "LDA", "calculation": "lattice dynamics at Γ", "magnetic_order_of_its_ground_state": "ferromagnetic", "values": {"highest phonon at Γ without LO–TO splitting": 305}, "vCPU_hours": 0.13, "longest_run": "Our DFT code, LDA DFPT Γ-point phonons with their ground state (8 atoms, 5×5×5 k-mesh, spin-polarised): 30 s on 16 vCPUs (AMD EPYC)"}, {"method": "LDA", "program": "our DFT code", "structure_from": "LDA", "calculation": "the dielectric response", "magnetic_order_of_its_ground_state": "ferromagnetic", "qualified_as": {"TO phonon at Γ": "the highest polar mode's", "LO phonon at Γ": "the highest of several in any direction"}, "caution": "Some of these results are doubtful; see the notes after them.", "values": {"highest phonon at Γ with LO–TO splitting": 311, "TO phonon at Γ": 305, "LO phonon at Γ": 311}, "vCPU_hours": 0.35, "longest_run": "Our DFT code, LDA DFPT Γ-point phonons, permittivity and Born charges with their ground state (8 atoms, 5×5×5 k-mesh, 6×6×6 k-mesh for the field's response in a reduced basis, 8×8×8 k-mesh for the sum of the electric susceptibility, spin-polarised): 78 s on 16 vCPUs (AMD EPYC)", "notes_on_the_results": {"notes": ["In LDA, whose gaps are usually too narrow, the least direct gap is only 1.28 eV, so ε∞, which screens the LO–TO splitting, may be too large."]}}], "GGAs": [{"method": "BLYP", "program": "our DFT code", "structure_from": "BLYP", "calculation": "lattice dynamics at Γ", "magnetic_order_of_its_ground_state": "ferromagnetic, undecided", "caution": "Some of these results are doubtful; see the notes after them.", "values": {"highest phonon at Γ without LO–TO splitting": 276}, "vCPU_hours": 0.22, "longest_run": "Our DFT code, BLYP DFPT Γ-point phonons with their ground state (8 atoms, 64 k-points, spin-polarised): 49 s on 16 vCPUs (AMD EPYC)"}, {"method": "BLYP", "program": "our DFT code", "structure_from": "BLYP", "calculation": "the dielectric response", "magnetic_order_of_its_ground_state": "ferromagnetic, undecided", "qualified_as": {"TO phonon at Γ": "the highest polar mode's", "LO phonon at Γ": "the highest of several in any direction"}, "caution": "Some of these results are doubtful; see the notes after them.", "values": {"highest phonon at Γ with LO–TO splitting": 278, "TO phonon at Γ": 276, "LO phonon at Γ": 278}, "vCPU_hours": 0.72, "longest_run": "Our DFT code, BLYP DFPT Γ-point phonons, permittivity and Born charges with their ground state (8 atoms, 64 k-points, 128-point k-mesh for the field's response in a reduced basis, 600-point k-mesh for the sum of the electric susceptibility, spin-polarised): 2.7 min on 16 vCPUs (AMD EPYC)", "notes_on_the_results": {"notes": ["In BLYP, whose gaps are usually too narrow, the least direct gap is only 1.49 eV, so ε∞, which screens the LO–TO splitting, may be too large."]}}, {"method": "PBE", "program": "our DFT code", "structure_from": "PBE", "calculation": "lattice dynamics at Γ", "magnetic_order_of_its_ground_state": "ferromagnetic, undecided", "caution": "Some of these results are doubtful; see the notes after them.", "values": {"highest phonon at Γ without LO–TO splitting": 290}, "vCPU_hours": 0.33, "longest_run": "Our DFT code, PBE DFPT Γ-point phonons with their ground state (8 atoms, 81 k-points, spin-polarised): 74 s on 16 vCPUs (Intel Xeon)"}, {"method": "PBE", "program": "our DFT code", "structure_from": "PBE", "calculation": "the dielectric response", "magnetic_order_of_its_ground_state": "ferromagnetic, undecided", "qualified_as": {"TO phonon at Γ": "the highest polar mode's", "LO phonon at Γ": "the highest of several in any direction"}, "caution": "Some of these results are doubtful; see the notes after them.", "values": {"highest phonon at Γ with LO–TO splitting": 295, "TO phonon at Γ": 290, "LO phonon at Γ": 295}, "vCPU_hours": 0.59, "longest_run": "Our DFT code, PBE DFPT Γ-point phonons, permittivity and Born charges with their ground state (8 atoms, 81 k-points, 200-point k-mesh for the field's response in a reduced basis, 600-point k-mesh for the sum of the electric susceptibility, spin-polarised): 2.2 min on 16 vCPUs (Intel Xeon)"}, {"method": "PBEsol", "program": "our DFT code", "structure_from": "PBEsol", "calculation": "lattice dynamics at Γ", "magnetic_order_of_its_ground_state": "ferromagnetic", "values": {"highest phonon at Γ without LO–TO splitting": 302}, "vCPU_hours": 0.13, "longest_run": "Our DFT code, PBEsol DFPT Γ-point phonons with their ground state (8 atoms, 100 k-points, spin-polarised): 29 s on 16 vCPUs (AMD EPYC)"}, {"method": "PBEsol", "program": "our DFT code", "structure_from": "PBEsol", "calculation": "the dielectric response", "magnetic_order_of_its_ground_state": "ferromagnetic", "qualified_as": {"TO phonon at Γ": "the highest polar mode's", "LO phonon at Γ": "the highest of several in any direction"}, "caution": "Some of these results are doubtful; see the notes after them.", "values": {"highest phonon at Γ with LO–TO splitting": 307, "TO phonon at Γ": 302, "LO phonon at Γ": 307}, "vCPU_hours": 0.32, "longest_run": "Our DFT code, PBEsol DFPT Γ-point phonons, permittivity and Born charges with their ground state (8 atoms, 100 k-points, 144-point k-mesh for the field's response in a reduced basis, 600-point k-mesh for the sum of the electric susceptibility, spin-polarised): 71 s on 16 vCPUs (AMD EPYC)", "notes_on_the_results": {"notes": ["In PBEsol, whose gaps are usually too narrow, the least direct gap is only 1.46 eV, so ε∞, which screens the LO–TO splitting, may be too large."]}}, {"method": "PBEsol, harmonic, on the crystal relaxed again in that", "program": "our DFT code", "relaxed_again_from": "r²SCAN+U+rVV10", "calculation": "harmonic phonons", "magnetic_order_of_its_ground_state": "ferromagnetic", "values": {"highest phonon at Γ without LO–TO splitting": 302, "highest phonon at Γ with LO–TO splitting": 307}, "vCPU_hours": 2.6, "longest_run": "Our DFT code, PBEsol DFPT permittivity and Born charges with their ground state (8 atoms, 100 k-points, 144-point k-mesh for the field's response in a reduced basis, 600-point k-mesh for the sum of the electric susceptibility, spin-polarised): 1.7 min on 16 vCPUs (Intel Xeon)", "notes_on_the_results": {"notes": ["The crystal was first relaxed again in that method, from 26.61 to 27.07 Å³ per atom. Its largest moment there is 2.74 μB, where r²SCAN+U+rVV10 gave 2.91. That method has no dispersion forces, so the low modes that move whole layers, chains or molecules are unsure."]}}, {"method": "revPBE", "program": "our DFT code", "structure_from": "revPBE", "calculation": "lattice dynamics at Γ", "magnetic_order_of_its_ground_state": "ferromagnetic, undecided", "caution": "Some of these results are doubtful; see the notes after them.", "values": {"highest phonon at Γ without LO–TO splitting": 283}, "vCPU_hours": 0.18, "longest_run": "Our DFT code, revPBE DFPT Γ-point phonons with their ground state (8 atoms, 4×4×4 k-mesh, spin-polarised): 41 s on 16 vCPUs (AMD EPYC)"}, {"method": "revPBE", "program": "our DFT code", "structure_from": "revPBE", "calculation": "the dielectric response", "magnetic_order_of_its_ground_state": "ferromagnetic, undecided", "qualified_as": {"TO phonon at Γ": "the highest polar mode's", "LO phonon at Γ": "the highest of several in any direction"}, "caution": "Some of these results are doubtful; see the notes after them.", "values": {"highest phonon at Γ with LO–TO splitting": 286, "TO phonon at Γ": 283, "LO phonon at Γ": 286}, "vCPU_hours": 0.35, "longest_run": "Our DFT code, revPBE DFPT Γ-point phonons, permittivity and Born charges with their ground state (8 atoms, 4×4×4 k-mesh, 4×4×4 k-mesh for the field's response in a reduced basis, 384-point k-mesh for the sum of the electric susceptibility, spin-polarised): 78 s on 16 vCPUs (AMD EPYC)"}, {"method": "RPBE", "program": "our DFT code", "structure_from": "RPBE", "calculation": "lattice dynamics at Γ", "magnetic_order_of_its_ground_state": "ferromagnetic, undecided", "caution": "Some of these results are doubtful; see the notes after them.", "values": {"highest phonon at Γ without LO–TO splitting": 279}, "vCPU_hours": 0.12, "longest_run": "Our DFT code, RPBE DFPT Γ-point phonons with their ground state (8 atoms, 81 k-points, spin-polarised): 28 s on 16 vCPUs (AMD EPYC)"}, {"method": "RPBE", "program": "our DFT code", "structure_from": "RPBE", "calculation": "the dielectric response", "magnetic_order_of_its_ground_state": "ferromagnetic, undecided", "qualified_as": {"TO phonon at Γ": "the highest polar mode's", "LO phonon at Γ": "the highest of several in any direction"}, "caution": "Some of these results are doubtful; see the notes after them.", "values": {"highest phonon at Γ with LO–TO splitting": 283, "TO phonon at Γ": 279, "LO phonon at Γ": 283}, "vCPU_hours": 0.49, "longest_run": "Our DFT code, RPBE DFPT Γ-point phonons, permittivity and Born charges with their ground state (8 atoms, 81 k-points, spin-polarised): 1.9 min on 16 vCPUs (Intel Xeon)", "notes_on_the_results": {"notes": ["In RPBE, whose gaps are usually too narrow, the least direct gap is only 1.48 eV, so ε∞, which screens the LO–TO splitting, may be too large."]}}], "GGAs with dispersion forces": [{"method": "BEEF-vdW", "program": "VASP 6.6.1", "structure_from": "BEEF-vdW", "calculation": "lattice dynamics at Γ", "magnetic_order_of_its_ground_state": "ferromagnetic, undecided", "values": {"highest phonon at Γ without LO–TO splitting": 278}}, {"method": "optB86b-vdW", "program": "VASP 6.6.1", "structure_from": "optB86b-vdW", "calculation": "lattice dynamics at Γ", "magnetic_order_of_its_ground_state": "ferromagnetic, undecided", "values": {"highest phonon at Γ without LO–TO splitting": 293}}, {"method": "optB88-vdW", "program": "VASP 6.6.1", "structure_from": "optB88-vdW", "calculation": "lattice dynamics at Γ", "magnetic_order_of_its_ground_state": "ferromagnetic, undecided", "values": {"highest phonon at Γ without LO–TO splitting": 288}}, {"method": "PBE+D3", "program": "our DFT code", "structure_from": "PBE+D3", "calculation": "lattice dynamics at Γ", "magnetic_order_of_its_ground_state": "ferromagnetic", "caution": "Some of these results are doubtful; see the notes after them.", "values": {"highest phonon at Γ without LO–TO splitting": 295}, "vCPU_hours": 0.11, "longest_run": "Our DFT code, PBE+D3 DFPT Γ-point phonons with their ground state (8 atoms, 100 k-points, spin-polarised): 24 s on 16 vCPUs (AMD EPYC)"}, {"method": "PBE+D3", "program": "our DFT code", "structure_from": "PBE+D3", "calculation": "the dielectric response", "magnetic_order_of_its_ground_state": "ferromagnetic", "qualified_as": {"TO phonon at Γ": "the highest polar mode's", "LO phonon at Γ": "the highest of several in any direction"}, "caution": "Some of these results are doubtful; see the notes after them.", "values": {"highest phonon at Γ with LO–TO splitting": 302, "TO phonon at Γ": 295, "LO phonon at Γ": 302}, "vCPU_hours": 0.43, "longest_run": "Our DFT code, PBE+D3 DFPT Γ-point phonons, permittivity and Born charges with their ground state (8 atoms, 100 k-points, 144-point k-mesh for the field's response in a reduced basis, 864-point k-mesh for the sum of the electric susceptibility, spin-polarised): 96 s on 16 vCPUs (AMD EPYC)", "notes_on_the_results": {"notes": ["In PBE+D3, whose gaps are usually too narrow, the least direct gap is only 1.49 eV, so ε∞, which screens the LO–TO splitting, may be too large."]}}, {"method": "rev-vdW-DF2", "program": "VASP 6.6.1", "structure_from": "rev-vdW-DF2", "calculation": "lattice dynamics at Γ", "magnetic_order_of_its_ground_state": "ferromagnetic, undecided", "values": {"highest phonon at Γ without LO–TO splitting": 291}}, {"method": "revPBE+D3", "program": "our DFT code", "structure_from": "revPBE+D3", "calculation": "lattice dynamics at Γ", "magnetic_order_of_its_ground_state": "ferromagnetic", "caution": "Some of these results are doubtful; see the notes after them.", "values": {"highest phonon at Γ without LO–TO splitting": 296}, "vCPU_hours": 0.18, "longest_run": "Our DFT code, revPBE+D3 DFPT Γ-point phonons with their ground state (8 atoms, 98 k-points, spin-polarised): 40 s on 16 vCPUs (AMD EPYC)"}, {"method": "revPBE+D3", "program": "our DFT code", "structure_from": "revPBE+D3", "calculation": "the dielectric response", "magnetic_order_of_its_ground_state": "ferromagnetic", "qualified_as": {"TO phonon at Γ": "the highest polar mode's", "LO phonon at Γ": "the highest of several in any direction"}, "caution": "Some of these results are doubtful; see the notes after them.", "values": {"highest phonon at Γ with LO–TO splitting": 303, "TO phonon at Γ": 296, "LO phonon at Γ": 303}, "vCPU_hours": 0.33, "longest_run": "Our DFT code, revPBE+D3 DFPT Γ-point phonons, permittivity and Born charges with their ground state (8 atoms, 98 k-points, 128-point k-mesh for the field's response in a reduced basis, 840-point k-mesh for the sum of the electric susceptibility, spin-polarised): 75 s on 16 vCPUs (AMD EPYC)"}, {"method": "rVV10", "program": "VASP 6.6.1", "structure_from": "rVV10", "calculation": "lattice dynamics at Γ", "magnetic_order_of_its_ground_state": "ferromagnetic, undecided", "values": {"highest phonon at Γ without LO–TO splitting": 283}}, {"method": "vdW-DF-cx", "program": "VASP 6.6.1", "structure_from": "vdW-DF-cx", "calculation": "lattice dynamics at Γ", "magnetic_order_of_its_ground_state": "ferromagnetic, undecided", "values": {"highest phonon at Γ without LO–TO splitting": 296}}, {"method": "vdW-DF2", "program": "VASP 6.6.1", "structure_from": "vdW-DF2", "calculation": "lattice dynamics at Γ", "magnetic_order_of_its_ground_state": "ferromagnetic, undecided", "values": {"highest phonon at Γ without LO–TO splitting": 266}}, {"method": "vdW-DF3-opt2", "program": "VASP 6.6.1", "structure_from": "vdW-DF3-opt2", "calculation": "lattice dynamics at Γ", "magnetic_order_of_its_ground_state": "ferromagnetic, undecided", "values": {"highest phonon at Γ without LO–TO splitting": 293}}], "meta-GGAs": [{"method": "LAK", "program": "VASP 6.6.1", "structure_from": "LAK", "calculation": "lattice dynamics at Γ", "magnetic_order_of_its_ground_state": "ferromagnetic, undecided", "values": {"highest phonon at Γ without LO–TO splitting": 295}}, {"method": "MS2", "program": "VASP 6.6.1", "structure_from": "MS2", "calculation": "lattice dynamics at Γ", "magnetic_order_of_its_ground_state": "ferromagnetic, undecided", "values": {"highest phonon at Γ without LO–TO splitting": 311}}, {"method": "revTPSS", "program": "VASP 6.6.1", "structure_from": "revTPSS", "calculation": "lattice dynamics at Γ", "magnetic_order_of_its_ground_state": "ferromagnetic, undecided", "caution": "Some of these results are doubtful; see the notes after them.", "values": {"highest phonon at Γ without LO–TO splitting": 304}}, {"method": "r²SCAN", "program": "our DFT code", "structure_from": "r²SCAN", "calculation": "lattice dynamics at Γ", "magnetic_order_of_its_ground_state": "ferromagnetic", "values": {"highest phonon at Γ without LO–TO splitting": 302}, "vCPU_hours": 0.36, "longest_run": "Our DFT code, r²SCAN finite-difference Γ-point phonons with their ground state (8 atoms, 81 k-points, spin-polarised): 80 s on 16 vCPUs (Intel Xeon)"}, {"method": "r²SCAN", "program": "our DFT code", "structure_from": "r²SCAN", "calculation": "the dielectric response", "magnetic_order_of_its_ground_state": "ferromagnetic", "qualified_as": {"highest phonon at Γ with LO–TO splitting": "with HSE06's ε∞", "TO phonon at Γ": "the highest polar mode's", "LO phonon at Γ": "the highest of several in any direction; with HSE06's ε∞"}, "values": {"highest phonon at Γ with LO–TO splitting": 311, "TO phonon at Γ": 302, "LO phonon at Γ": 311}, "vCPU_hours": 28, "longest_run": "Our DFT code, HSE06 DFPT permittivity and Born charges with their ground state (8 atoms, 25 k-points, 72-point k-mesh for the field's response in a reduced basis, 256-point k-mesh for the sum of the electric susceptibility, 2×2×2 k-mesh for the exact exchange in that response, spin-polarised): 50 min on 32 vCPUs (Intel Xeon)"}, {"method": "r²SCAN+D3", "program": "our DFT code", "structure_from": "r²SCAN+D3", "calculation": "lattice dynamics at Γ", "magnetic_order_of_its_ground_state": "ferromagnetic", "caution": "Some of these results are doubtful; see the notes after them.", "values": {"highest phonon at Γ without LO–TO splitting": 305}, "vCPU_hours": 0.21, "longest_run": "Our DFT code, r²SCAN+D3 finite-difference Γ-point phonons with their ground state (8 atoms, 81 k-points, spin-polarised): 48 s on 16 vCPUs (AMD EPYC)"}, {"method": "r²SCAN+D3", "program": "our DFT code", "structure_from": "r²SCAN+D3", "calculation": "the dielectric response", "magnetic_order_of_its_ground_state": "ferromagnetic", "qualified_as": {"highest phonon at Γ with LO–TO splitting": "with HSE06's ε∞", "TO phonon at Γ": "the highest polar mode's", "LO phonon at Γ": "the highest of several in any direction; with HSE06's ε∞"}, "caution": "Some of these results are doubtful; see the notes after them.", "values": {"highest phonon at Γ with LO–TO splitting": 314, "TO phonon at Γ": 305, "LO phonon at Γ": 314}, "vCPU_hours": 30, "longest_run": "Our DFT code, HSE06 DFPT permittivity and Born charges with their ground state (8 atoms, 25 k-points, 72-point k-mesh for the field's response in a reduced basis, 600-point k-mesh for the sum of the electric susceptibility, 2×2×2 k-mesh for the exact exchange in that response, spin-polarised): 53 min on 32 vCPUs (Intel Xeon)"}, {"method": "r²SCAN+D4", "program": "our DFT code", "structure_from": "r²SCAN+D4", "calculation": "lattice dynamics at Γ", "magnetic_order_of_its_ground_state": "ferromagnetic", "values": {"highest phonon at Γ without LO–TO splitting": 304}, "vCPU_hours": 0.23, "longest_run": "Our DFT code, r²SCAN+D4 finite-difference Γ-point phonons with their ground state (8 atoms, 81 k-points, spin-polarised): 52 s on 16 vCPUs (AMD EPYC)"}, {"method": "r²SCAN+D4", "program": "our DFT code", "structure_from": "r²SCAN+D4", "calculation": "the dielectric response", "magnetic_order_of_its_ground_state": "ferromagnetic", "qualified_as": {"highest phonon at Γ with LO–TO splitting": "with HSE06's ε∞", "TO phonon at Γ": "the highest polar mode's", "LO phonon at Γ": "the highest of several in any direction; with HSE06's ε∞"}, "values": {"highest phonon at Γ with LO–TO splitting": 313, "TO phonon at Γ": 304, "LO phonon at Γ": 313}, "vCPU_hours": 15, "longest_run": "Our DFT code, HSE06 DFPT permittivity and Born charges with their ground state (8 atoms, 25 k-points, 72-point k-mesh for the field's response in a reduced basis, 600-point k-mesh for the sum of the electric susceptibility, 2×2×2 k-mesh for the exact exchange in that response, spin-polarised): 25 min on 32 vCPUs (AMD EPYC)"}, {"method": "r²SCAN+rVV10", "program": "our DFT code", "structure_from": "r²SCAN+rVV10", "calculation": "lattice dynamics at Γ", "magnetic_order_of_its_ground_state": "ferromagnetic", "values": {"highest phonon at Γ without LO–TO splitting": 305}, "vCPU_hours": 0.46, "longest_run": "Our DFT code, r²SCAN+rVV10 finite-difference Γ-point phonons with their ground state (8 atoms, 81 k-points, spin-polarised): 1.7 min on 16 vCPUs (AMD EPYC)"}, {"method": "r²SCAN+rVV10", "program": "our DFT code", "structure_from": "r²SCAN+rVV10", "calculation": "the dielectric response", "magnetic_order_of_its_ground_state": "ferromagnetic", "qualified_as": {"highest phonon at Γ with LO–TO splitting": "with HSE06's ε∞", "TO phonon at Γ": "the highest polar mode's", "LO phonon at Γ": "the highest of several in any direction; with HSE06's ε∞"}, "values": {"highest phonon at Γ with LO–TO splitting": 314, "TO phonon at Γ": 305, "LO phonon at Γ": 314}, "vCPU_hours": 18, "longest_run": "Our DFT code, HSE06 DFPT permittivity and Born charges with their ground state (8 atoms, 25 k-points, 72-point k-mesh for the field's response in a reduced basis, 600-point k-mesh for the sum of the electric susceptibility, 2×2×2 k-mesh for the exact exchange in that response, spin-polarised): 31 min on 32 vCPUs (AMD EPYC)"}, {"method": "SCAN", "program": "VASP 6.6.1", "structure_from": "SCAN", "calculation": "lattice dynamics at Γ", "magnetic_order_of_its_ground_state": "ferromagnetic, undecided", "values": {"highest phonon at Γ without LO–TO splitting": 306}}], "functionals with a Hubbard U": [{"method": "PBE+U", "program": "our DFT code", "structure_from": "PBE+U", "calculation": "lattice dynamics at Γ", "magnetic_order_of_its_ground_state": "ferromagnetic, undecided", "caution": "Some of these results are doubtful; see the notes after them.", "values": {"highest phonon at Γ without LO–TO splitting": 290}, "vCPU_hours": 0.14, "longest_run": "Our DFT code, PBE+U DFPT Γ-point phonons with their ground state (8 atoms, 81 k-points, spin-polarised): 31 s on 16 vCPUs (AMD EPYC)"}, {"method": "PBE+U", "program": "our DFT code", "structure_from": "PBE+U", "calculation": "the dielectric response", "magnetic_order_of_its_ground_state": "ferromagnetic, undecided", "qualified_as": {"TO phonon at Γ": "the highest polar mode's", "LO phonon at Γ": "the highest of several in any direction"}, "caution": "Some of these results are doubtful; see the notes after them.", "values": {"highest phonon at Γ with LO–TO splitting": 295, "TO phonon at Γ": 290, "LO phonon at Γ": 295}, "vCPU_hours": 0.64, "longest_run": "Our DFT code, PBE+U DFPT Γ-point phonons, permittivity and Born charges with their ground state (8 atoms, 81 k-points, 200-point k-mesh for the field's response in a reduced basis, 600-point k-mesh for the sum of the electric susceptibility, spin-polarised): 2.4 min on 16 vCPUs (AMD EPYC)"}, {"method": "r²SCAN+U+rVV10", "program": "our DFT code", "structure_from": "r²SCAN+U+rVV10", "calculation": "lattice dynamics at Γ", "magnetic_order_of_its_ground_state": "ferromagnetic", "values": {"highest phonon at Γ without LO–TO splitting": 306}, "vCPU_hours": 0.53, "longest_run": "Our DFT code, r²SCAN+U+rVV10 finite-difference Γ-point phonons with their ground state (8 atoms, 81 k-points, spin-polarised): 2.0 min on 16 vCPUs (AMD EPYC)"}, {"method": "r²SCAN+U+rVV10", "program": "our DFT code", "structure_from": "r²SCAN+U+rVV10", "calculation": "the dielectric response", "magnetic_order_of_its_ground_state": "ferromagnetic", "qualified_as": {"highest phonon at Γ with LO–TO splitting": "with HSE06's ε∞", "TO phonon at Γ": "the highest polar mode's", "LO phonon at Γ": "the highest of several in any direction; with HSE06's ε∞"}, "values": {"highest phonon at Γ with LO–TO splitting": 315, "TO phonon at Γ": 306, "LO phonon at Γ": 315}, "vCPU_hours": 24, "longest_run": "Our DFT code, HSE06 DFPT permittivity and Born charges with their ground state (8 atoms, 25 k-points, 72-point k-mesh for the field's response in a reduced basis, 600-point k-mesh for the sum of the electric susceptibility, 2×2×2 k-mesh for the exact exchange in that response, spin-polarised): 42 min on 32 vCPUs (AMD EPYC)"}, {"method": "r²SCAN+U+rVV10, harmonic", "program": "our DFT code", "structure_from": "r²SCAN+U+rVV10", "calculation": "harmonic phonons", "magnetic_order_of_its_ground_state": "ferromagnetic", "qualified_as": {"highest phonon at Γ with LO–TO splitting": "with Born charges and ε∞ in PBEsol+U"}, "values": {"highest phonon at Γ without LO–TO splitting": 306, "highest phonon at Γ with LO–TO splitting": 311}, "vCPU_hours": 4.3, "longest_run": "Our DFT code, r²SCAN+U+rVV10 single point (16 atoms, 64 k-points, spin-polarised): 1.9 min on 16 vCPUs (Intel Xeon)"}], "hybrid functionals": [{"method": "B3LYP", "program": "our DFT code", "structure_from": "B3LYP", "calculation": "lattice dynamics at Γ", "magnetic_order_of_its_ground_state": "ferromagnetic, undecided", "caution": "Some of these results are doubtful; see the notes after them.", "values": {"highest phonon at Γ without LO–TO splitting": 298}, "vCPU_hours": 5.9, "longest_run": "Our DFT code, B3LYP DFPT Γ-point phonons with their ground state (8 atoms, 16 k-points, spin-polarised): 11 min on 32 vCPUs (AMD EPYC)"}, {"method": "B3LYP", "program": "our DFT code", "structure_from": "B3LYP", "calculation": "the dielectric response", "magnetic_order_of_its_ground_state": "ferromagnetic, undecided", "qualified_as": {"TO phonon at Γ": "the highest polar mode's", "LO phonon at Γ": "the highest of several in any direction"}, "caution": "Some of these results are doubtful; see the notes after them.", "values": {"highest phonon at Γ with LO–TO splitting": 301, "TO phonon at Γ": 298, "LO phonon at Γ": 301}, "vCPU_hours": 20, "longest_run": "Our DFT code, B3LYP DFPT permittivity and Born charges with their ground state (8 atoms, 49 k-points, spin-polarised): 20 min on 32 vCPUs (AMD EPYC)"}, {"method": "HSE06", "program": "our DFT code", "structure_from": "HSE06", "calculation": "lattice dynamics at Γ", "magnetic_order_of_its_ground_state": "ferromagnetic, undecided", "caution": "Some of these results are doubtful; see the notes after them.", "values": {"highest phonon at Γ without LO–TO splitting": 312}, "vCPU_hours": 2.0, "longest_run": "Our DFT code, HSE06 DFPT Γ-point phonons with their ground state (8 atoms, 16 k-points, spin-polarised): 7.5 min on 16 vCPUs (AMD EPYC)"}, {"method": "HSE06", "program": "our DFT code", "structure_from": "HSE06", "calculation": "the dielectric response", "magnetic_order_of_its_ground_state": "ferromagnetic, undecided", "qualified_as": {"TO phonon at Γ": "the highest polar mode's", "LO phonon at Γ": "the highest of several in any direction"}, "caution": "Some of these results are doubtful; see the notes after them.", "values": {"highest phonon at Γ with LO–TO splitting": 318, "TO phonon at Γ": 312, "LO phonon at Γ": 318}, "vCPU_hours": 20, "longest_run": "Our DFT code, HSE06 DFPT permittivity and Born charges with their ground state (8 atoms, 25 k-points, 36-point k-mesh for the field's response in a reduced basis, 144-point k-mesh for the sum of the electric susceptibility, 2×2×2 k-mesh for the exact exchange in that response, spin-polarised): 34 min on 32 vCPUs (AMD EPYC)"}, {"method": "HSE06+D3", "program": "our DFT code", "structure_from": "HSE06+D3", "calculation": "lattice dynamics at Γ", "magnetic_order_of_its_ground_state": "ferromagnetic", "caution": "Some of these results are doubtful; see the notes after them.", "values": {"highest phonon at Γ without LO–TO splitting": 319}, "vCPU_hours": 5.6, "longest_run": "Our DFT code, HSE06+D3 DFPT Γ-point phonons with their ground state (8 atoms, 25 k-points, spin-polarised): 10 min on 32 vCPUs (Intel Xeon)"}, {"method": "HSE06+D3", "program": "our DFT code", "structure_from": "HSE06+D3", "calculation": "the dielectric response", "magnetic_order_of_its_ground_state": "ferromagnetic", "qualified_as": {"TO phonon at Γ": "the highest polar mode's", "LO phonon at Γ": "the highest of several in any direction"}, "caution": "Some of these results are doubtful; see the notes after them.", "values": {"highest phonon at Γ with LO–TO splitting": 328, "TO phonon at Γ": 319, "LO phonon at Γ": 328}, "vCPU_hours": 22, "longest_run": "Our DFT code, HSE06 DFPT permittivity and Born charges with their ground state (8 atoms, 25 k-points, 72-point k-mesh for the field's response in a reduced basis, 600-point k-mesh for the sum of the electric susceptibility, 2×2×2 k-mesh for the exact exchange in that response, spin-polarised): 31 min on 32 vCPUs (AMD EPYC)"}, {"method": "HSEsol", "program": "our DFT code", "structure_from": "HSEsol", "calculation": "lattice dynamics at Γ", "magnetic_order_of_its_ground_state": "ferromagnetic, undecided", "values": {"highest phonon at Γ without LO–TO splitting": 320}, "vCPU_hours": 4.3, "longest_run": "Our DFT code, HSEsol DFPT Γ-point phonons with their ground state (8 atoms, 25 k-points, spin-polarised): 8.0 min on 32 vCPUs (AMD EPYC)"}, {"method": "HSEsol", "program": "our DFT code", "structure_from": "HSEsol", "calculation": "the dielectric response", "magnetic_order_of_its_ground_state": "ferromagnetic, undecided", "qualified_as": {"TO phonon at Γ": "the highest polar mode's", "LO phonon at Γ": "the highest of several in any direction"}, "values": {"highest phonon at Γ with LO–TO splitting": 328, "TO phonon at Γ": 320, "LO phonon at Γ": 328}, "vCPU_hours": 24, "longest_run": "Our DFT code, HSEsol DFPT permittivity and Born charges with their ground state (8 atoms, 25 k-points, 72-point k-mesh for the field's response in a reduced basis, 256-point k-mesh for the sum of the electric susceptibility, 2×2×2 k-mesh for the exact exchange in that response, spin-polarised): 37 min on 32 vCPUs (Intel Xeon)"}, {"method": "PBE0", "program": "our DFT code", "structure_from": "PBE0", "calculation": "lattice dynamics at Γ", "magnetic_order_of_its_ground_state": "ferromagnetic, undecided", "caution": "Some of these results are doubtful; see the notes after them.", "values": {"highest phonon at Γ without LO–TO splitting": 313}, "vCPU_hours": 2.0, "longest_run": "Our DFT code, PBE0 DFPT Γ-point phonons with their ground state (8 atoms, 16 k-points, spin-polarised): 7.6 min on 16 vCPUs (AMD EPYC)"}, {"method": "PBE0", "program": "our DFT code", "structure_from": "PBE0", "calculation": "the dielectric response", "magnetic_order_of_its_ground_state": "ferromagnetic, undecided", "qualified_as": {"TO phonon at Γ": "the highest polar mode's", "LO phonon at Γ": "the highest of several in any direction"}, "caution": "Some of these results are doubtful; see the notes after them.", "values": {"highest phonon at Γ with LO–TO splitting": 319, "TO phonon at Γ": 313, "LO phonon at Γ": 319}, "vCPU_hours": 15, "longest_run": "Our DFT code, PBE0 DFPT permittivity and Born charges with their ground state (8 atoms, 81 k-points, spin-polarised): 17 min on 32 vCPUs (AMD EPYC)"}, {"method": "r²SCAN0", "program": "our DFT code", "structure_from": "r²SCAN0", "calculation": "lattice dynamics at Γ", "magnetic_order_of_its_ground_state": "ferromagnetic, undecided", "values": {"highest phonon at Γ without LO–TO splitting": 317}, "vCPU_hours": 2.1, "longest_run": "Our DFT code, r²SCAN0 finite-difference Γ-point phonons with their ground state (8 atoms, 16 k-points, spin-polarised): 7.9 min on 16 vCPUs (AMD EPYC)"}, {"method": "r²SCANh", "program": "our DFT code", "structure_from": "r²SCANh", "calculation": "lattice dynamics at Γ", "magnetic_order_of_its_ground_state": "ferromagnetic, undecided", "values": {"highest phonon at Γ without LO–TO splitting": 309}, "vCPU_hours": 2.8, "longest_run": "Our DFT code, r²SCANh finite-difference Γ-point phonons with their ground state (8 atoms, 16 k-points, spin-polarised): 10 min on 16 vCPUs (AMD EPYC)"}]}, "without_a_value": [{"methods": ["harmonic phonons in a learned potential (potential: PET-MAD)"], "why": "Our set-up doesn't run it: PET-MAD learned from calculations without spin."}, {"methods": ["harmonic phonons in a learned potential (potential: PET-OMAD)"], "why": "Our set-up doesn't run it: PET-OMAD learned from calculations without spin."}, {"methods": ["lattice dynamics at Γ, on AM05 in VASP"], "why": "Our set-up doesn't run it: It has no ground state to start from. The electrons did not reach self-consistency."}, {"methods": ["the dielectric response, on r²SCANh in our DFT code"], "why": "It ran, and gave no value of this that we count. Its report says: A magnet's response isn't set up here in r²SCANh."}, {"methods": ["the dielectric response, on r²SCAN0 in our DFT code"], "why": "It ran, and gave no value of this that we count. Its report says: A magnet's response isn't set up here in r²SCAN0."}, {"methods": ["lattice dynamics at Γ, on r²SCAN-L in VASP"], "why": "It gave no result. The electrons did not reach self-consistency in VASP."}, {"methods": ["lattice dynamics at Γ, on OFR2 in VASP"], "why": "Our set-up doesn't run it: It has no ground state to start from. The electrons settled in another state when the bands were calculated."}], "notes_on_the_results": {"notes_on_several_methods": [{"methods": ["BLYP", "revPBE", "RPBE", "revTPSS", "B3LYP"], "note": "Its relaxation moved far from the starting structure, so its bonding may differ from the real crystal's."}, {"methods": ["BLYP", "PBE", "revPBE", "RPBE", "revTPSS", "PBE+U", "B3LYP", "HSE06", "PBE0"], "note": "Its layers, chains or molecules are all but unbound in this functional, so its volume probably depends on where the relaxation stopped."}, {"methods": ["PBE+D3", "revPBE+D3", "r²SCAN+D3", "HSE06+D3"], "note": "D3's coefficients change steeply with this crystal's size, which may have given it a false cell, energy, modulus or magnetic order."}]}}